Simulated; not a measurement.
{"formula": "Mg2PdGa3", "space_group": "P6_3/mmc", "property": "electric field gradients and quadrupole couplings", "method": {"name": "r²SCAN", "program": "our DFT code", "known_error": "In our tests on 74 crystals, 83 quadrupole couplings of various elements lay typically 10% from the measured ones, and within 25% four times in five, though small ones can be far off."}, "notes": ["The gradients are for atoms at rest. Vzz is the tensor's principal value of largest size. A coupling is the size of eQVzz/h, for the isotope's tabulated quadrupole moment Q (Stone, IAEA, INDC(NDS)-0833, 2021).", "The gradient at Pd is what is left of large parts that cancel. In our repeats of gradients over 0.3 × 10²¹ V/m² that passed our other checks, our DFT code's and VASP's sizes differed by over a quarter at 3 of 36 sites of Pd and 12 of 55 of Pt."], "caution": "Some of these results are doubtful; see the notes after them.", "structure": {"cell": {"a": 5.233, "c": 8.495}, "sites": [["Mg", "4f", "1/3", "2/3", 0.0596], ["Pd", "2a", 0, 0, 0], ["Ga", "6h", 0.8307, 0.6614, 0.25]], "relaxed_in": "r²SCAN", "starting_structure": "a calculated one from the Alexandria database"}, "values": {"sites": {"Mg": {"Vzz_1e21_V_per_m2": 0.48, "asymmetry": 0.0, "isotope": "25Mg", "quadrupole_coupling_size_MHz": 2.29, "highest_NQR_line_MHz": 0.686}, "Pd": {"Vzz_1e21_V_per_m2": -2.23, "asymmetry": 0.0, "isotope": "105Pd", "quadrupole_coupling_size_MHz": 35.6, "highest_NQR_line_MHz": 10.7}, "Ga": {"Vzz_1e21_V_per_m2": -3.71, "asymmetry": 0.37, "Vzz_axis": "along c", "isotope": "69Ga", "quadrupole_coupling_size_MHz": 15.3, "highest_NQR_line_MHz": 7.84}}}, "ground_state": {"method": "r²SCAN", "program": "our DFT code", "energy_above_hull_meV_per_atom": 0, "magnetic_order": "none"}, "notes_on_the_results": {"notes": ["By Löwdin's projections, Ga's p orbital along the axis of Vzz holds 1.10 electrons, and the two across it 0.83 each on average. These counts move charge from anions to cations, so they compare only between sites with like neighbours, and to about 0.03 electron. In our tests such counts followed large changes of a gradient, but not always those of about 10%.", "At Mg and Pd, a coarser mesh of k-points may change the gradient by up to a quarter, or by 0.04 × 10²¹ V/m² where it is small."]}, "run_times": {"this_property": ["Our DFT code, r²SCAN single point with electric field gradients (12 atoms, 1,152 k-points): 9 s on 16 vCPUs (AMD EPYC).", "Our DFT code, r²SCAN single point with electric field gradients (12 atoms, 600 k-points): 19 s on 4 vCPUs (AMD EPYC).", "Our DFT code, r²SCAN single point (12 atoms, 600 k-points): 25 s on 4 vCPUs (AMD EPYC).", "Together these used 5.3 vCPU-minutes."]}}